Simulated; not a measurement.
{"formula": "Fe3Ga", "space_group": "Fm-3m", "property": "surface energy and work function", "of": {"face": "(1 1 1)", "terminations": ["half a plane of Fe, with Ga at 0.84 Å beneath it as cut", "half a plane of Fe, with Fe at 0.84 Å and Fe at 1.67 Å beneath it as cut"]}, "method": {"name": "r²SCAN on a slab", "program": "dft", "known_error": "In our r²SCAN tests on four faces of Fe and Ni, work functions were 0.25 to 1.0 eV too low, and Fe's mean surface energy matched measurement; other magnets' are untested."}, "notes": ["The slab was started in the crystal's magnetic order, and no other was tried at the face.", "The surface stress is rough: in our test on one face of a metal, it went from 0.8 to 1.9 N/m with the mesh and the thickness.", "The moments are sizes, for each element's outermost atoms, however deep those lie. Each is within a sphere whose radius is about 0.4 of its atom's shortest bond, so a change in that bond at the face changes the value by that alone.", "The cut leaves half of one plane on each side, and a face that ends in a whole plane can have very different values.", "The cut breaks 41.3 Fe–Fe (2.51 to 2.90 Å) and 41.3 Fe–Ga (2.51 to 2.90 Å) bonds per nm², for the two new faces together.", "The slab's two sides differ, so its energy and stress are their means, and any pair of numbers is in the order of the terminations.", "The slab is bare and stoichiometric. A learned potential (PET-OMat) chose its cut and starting positions, from which r²SCAN relaxed it, with its middle held. A reconstruction may have been missed, and no other thickness was tried.", "The remaining notes are on the crystal's structure and ground state.", "A real form can lie above another if it is made at high pressure or temperature. DFT can also misrank two forms, as r²SCAN puts rutile above anatase, and hcp Co above bcc.", "r²SCAN puts the magnetic metals Cr, Fe and Co too low in energy beside many of their compounds, so one that has been made can seem unstable, most of all where that element is among its competing phases.", "r²SCAN can give a metal moments that are too large, or that the real one lacks, and can choose the wrong order."], "structure": {"cell": {"a": 5.794}, "sites": [["Fe", "4a", 0, 0, 0], ["Fe", "8c", 0.25, 0.25, 0.25], ["Ga", "4b", 0.5, 0.5, 0.5]], "relaxed_in": "r²SCAN", "starting_structure": "a calculated one from the Materials Project", "slab": {"atoms": 32, "thickness_A": 13.4, "surface_cell": {"a": 4.1, "b": 7.1, "gamma": 90.0}}}, "values": {"mean_surface_energy_J_per_m2": 2.13, "work_function_eV": [4.27, 3.93], "mean_tensile_surface_stress_averaged_over_directions_N_per_m": 1.7, "outer_atoms_move_out_from_slab_middle_A": [{"Fe": -0.29}, {"Fe": -0.17}], "moment_within_spheres_of_topmost_atoms_μB": [{"Fe": 2.88}, {"Fe": 3.17}], "their_moment_within_spheres_in_the_crystal_μB": [{"Fe": 2.71}, {"Fe": 2.71}]}, "ground_state": {"method": "r²SCAN", "program": "dft", "energy_above_hull_meV_per_atom": 65, "magnetic_order": "ferromagnetic"}, "notes_on_the_results": {"notes": ["Another cut of this face gives 2.19 J/m², as the mean of its two sides.", "Another cut of this face gives 2.16 J/m².", "The remaining notes are on the crystal's structure and ground state.", "The crystal lies 65 meV per atom above another structure of this formula, a measured one (COD 1525358) in space group Pm-3m."]}, "run_times": {"this_property": ["The learned potential PET-OMat, first guess at the structure, which DFT may not use (4 atoms): 7 s on 4 vCPUs (AMD EPYC).", "The learned potential PET-OMat, screening and relaxations of candidate slabs, 3 runs (at most 96 atoms): from 16 s (1 face) to 1.8 min (7 faces) on 16 vCPUs, summing to 2.5 min.", "r²SCAN relaxation in a fixed cell, 6 runs (spin-polarised, cell with vacuum): from 66 s (16 atoms, 81 k-points, 4 steps) to 26 min (32 atoms, 54 k-points, 8 steps) on 16 vCPUs, summing to 55 min.", "r²SCAN single point, 8 runs (spin-polarised): from 64 s (16 atoms, 196 k-points, cell with vacuum) to 12 min (32 atoms, 112 k-points, cell with vacuum) on 16 vCPUs, summing to 38 min.", "r²SCAN single point, 3 runs (4 atoms, spin-polarised): from 74 s (3,920 k-points) to 7.8 min (4,480 k-points) on 4 vCPUs (AMD EPYC), summing to 11 min.", "Together these used 26 vCPU-hours.", "These runs were for 6 cuts of its faces together."]}}